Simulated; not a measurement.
{"formula": "KIBrF", "space_group": "R3m", "property": "electric field gradients and quadrupole couplings", "method": {"name": "r²SCAN+rVV10", "program": "dft", "known_error": "In our tests on 74 crystals, 83 quadrupole couplings of various elements lay typically 10% from the measured ones, and within 25% four times in five, though small ones can be far off."}, "notes": ["The gradients are for atoms at rest. Vzz is the tensor's principal value of largest size. A coupling is the size of eQVzz/h, for the isotope's tabulated quadrupole moment Q (Stone, IAEA, INDC(NDS)-0833, 2021).", "Spin–orbit coupling is left out, which can move the gradients at and beside I. In our tests it moved some heavy elements' by next to nothing, and Bi's in Bi₂Se₃ by over half.", "The remaining notes are on the crystal's structure and ground state.", "The gap of a halide in r²SCAN+rVV10 is typically 25 to 35% too narrow, by our tests.", "With spin–orbit coupling a gap in r²SCAN+rVV10 is usually too narrow, so it needn't be nearer the real one than the gap without."], "structure": {"cell": {"a": 4.471, "c": 22.267}, "sites": [["K", "3a", 0, 0, 0], ["I", "3a", 0, 0, 0.4565], ["Br", "3a", 0, 0, 0.5739], ["F", "3a", 0, 0, 0.3566]], "relaxed_in": "r²SCAN+rVV10", "starting_structure": "a calculated one from the Open Quantum Materials Database"}, "values": {"sites": {"K": {"Vzz_1e21_V_per_m2": 1.7, "asymmetry": 0.0, "isotope": "39K", "quadrupole_coupling_size_MHz": 2.48, "highest_NQR_line_MHz": 1.24}, "I": {"Vzz_1e21_V_per_m2": 187, "asymmetry": 0.0, "isotope": "127I", "quadrupole_coupling_size_MHz": 3109, "highest_NQR_line_MHz": 933}, "Br": {"Vzz_1e21_V_per_m2": 55.8, "asymmetry": 0.0, "Vzz_axis": "along c (towards a neighbouring I)", "isotope": "79Br", "quadrupole_coupling_size_MHz": 417, "highest_NQR_line_MHz": 208}, "F": {"Vzz_1e21_V_per_m2": 11.9, "asymmetry": 0.0}}}, "ground_state": {"method": "r²SCAN+rVV10", "program": "dft", "energy_above_hull_meV_per_atom": 59, "magnetic_order": "none"}, "notes_on_the_results": {"notes": ["By Löwdin's projections, Br's p orbital along the axis of Vzz holds 1.46 electrons, and the two across it 1.97 each on average. These counts move charge from anions to cations, so they compare only between sites with like neighbours, and to about 0.03 electron. In our tests such counts followed large changes of a gradient, but not always those of about 10%."]}, "run_times": {"this_property": ["r²SCAN+rVV10 single point with electric field gradients (4 atoms, 338 k-points): 17 s on 4 vCPUs (Intel Xeon).", "r²SCAN+rVV10 single point (4 atoms, 338 k-points): 15 s on 4 vCPUs (Intel Xeon).", "Together these used 2.1 vCPU-minutes."]}}